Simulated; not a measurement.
{"formula": "LiAsO3", "space_group": "R-3", "property": "dielectric response", "method": {"name": "r²SCAN perturbation theory, at 0 K", "program": "dft", "known_error": "In our tests against measurements, in r²SCAN, electronic permittivities of main-group and closed-shell compounds were typically 4% too high (65 crystals), and static ones under 20 were 4% off (85, mostly measured at room temperature)."}, "notes": ["The indices and the reflectance, at normal incidence, hold well below the gap and above the vibrations, and the polarisability is by Clausius and Mossotti's relation. A single permittivity is a mean over directions, and the single index and the reflectance follow from the mean electronic permittivity. The principal indices are listed lowest first, and the birefringence is their spread.", "Tensors have x along a and y in the plane of a and b, and a Born tensor is that of the atom at its site's listed position, with a row for each direction of the field.", "The listed frequencies are harmonic, at Γ and transverse, with each degenerate set given once. Stability away from Γ wasn't calculated.", "The remaining notes are on the crystal's structure and ground state.", "The gap in r²SCAN is typically 20 to 30% too narrow, by our tests."], "caution": "The crystal's structure or ground state is in some doubt; see the notes after the results.", "structure": {"cell": {"a": 4.814, "c": 14.187}, "sites": [["Li", "6c", 0, 0, 0.134], ["As", "6c", 0, 0, 0.3387], ["O", "18f", 0.0079, 0.3762, 0.9274]], "relaxed_in": "r²SCAN", "starting_structure": "a measured one from the Crystallography Open Database"}, "values": {"static_permittivity": 10.1, "electronic_permittivity": 3.34, "ionic_permittivity": 6.81, "refractive_index": 1.83, "principal_refractive_indices": [1.69, 1.893, 1.893], "birefringence": 0.203, "reflectance_below_the_gap": 0.086, "electronic_polarisability_Å3_per_formula_unit": 4.96, "static_permittivity_tensor": [[10.8, 0, 0], [0, 10.8, 0], [0, 0, 8.81]], "electronic_permittivity_tensor": [[3.58, 0, 0], [0, 3.58, 0], [0, 0, 2.85]], "born_charges_e": [{"site": "Li", "mean": 1.19, "tensor": [[1.09, 0.03, 0], [-0.03, 1.09, 0], [0, 0, 1.4]]}, {"site": "As", "mean": 4.15, "tensor": [[4.86, -0.01, 0], [0.01, 4.86, 0], [0, 0, 2.74]]}, {"site": "O", "mean": -1.78, "tensor": [[-2.2, -0.43, 0.08], [-0.41, -1.76, -0.12], [0.18, -0.2, -1.38]]}], "infrared_active_frequencies_cm-1": [282, 318, 376, 386, 542, 606, 659, 702], "permittivity_that_each_adds": [1.5, 0.35, 3.12, 0.25, 1.31, 0.05, 0.2, 0.03], "other_optical_frequencies_cm-1": [204, 287, 321, 362, 413, 427, 518, 639, 724, 742], "highest_polar_longitudinal_frequency_cm-1": 779}, "ground_state": {"method": "r²SCAN", "program": "dft", "energy_above_hull_meV_per_atom": 0, "magnetic_order": "none"}, "notes_on_the_results": {"notes": ["Of the 6.81 that the ions add to the mean permittivity, 3.12 comes from the vibration at 376 cm⁻¹ (kinetic energy 75% O and 19% As), 1.50 from that at 282 cm⁻¹ (63% Li and 37% O) and 1.31 from that at 542 cm⁻¹ (86% O and 13% As). The polar vibrations' mean frequency, weighted by what each adds and taken over inverse squares, is 365 cm⁻¹.", "The lowest optical vibration's kinetic energy is 89% As, and the highest one's 97% O.", "The structure's symmetry forbids piezoelectricity.", "The remaining notes are on the crystal's structure and ground state.", "Learned potentials relaxed some other structures of this formula and put them higher, and DFT didn't calculate them, so one may still be lower."]}, "run_times": {"this_property": ["r²SCAN DFPT Γ-point phonons, permittivity and Born charges with their ground state (10 atoms, 100 k-points, further k-points of its own for the field's response): 13 s on 16 vCPUs (AMD EPYC)."]}}